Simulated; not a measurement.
{"material": "amorphous Sc₂O₃ on Si", "family": "amorphous insulators on silicon, germanium and other cubic channels", "design": {"channel": "Si", "host": "Sc", "guest": null, "share": 0.2, "nitrogen": 0}, "what": "band alignment of amorphous Sc₂O₃ and Si(001), as the mean of 8 stacks", "method": "A stack is periodic, with two abrupt interfaces on Si(001), and has no native oxide, interlayer or hydrogen. No fixed charge is added. The insulator has just enough extra anions to take the electrons of the faces' cut bonds. The insulator was melted and quenched between the faces by the learned potential PET-MAD, with every mass set to 25 u, under restraints that keep the channel whole, its back bonds free of anions, the anions apart and the film unpolarised. Then r²SCAN relaxed it for up to about eight steps at one k-point, with the channel's inner planes held, and lined up the two sides by the potentials at their atoms. The insulator's edges are medians over 5 cells of the glass alone, which PET-MAD quenched and r²SCAN relaxed. They are from PBE0 with 1/ε∞ of exact exchange, in one snapshot of PET-MAD's zero-point and 300 K vibrations. The channel's edges are HSE06's at r²SCAN's lattice, with the valence edge raised as spin–orbit coupling raises r²SCAN's. The code is our DFT code, but for the channel's lattice and spin–orbit shift and the glass's ε∞, which are VASP's. VASP is version 6.6.1, in our patched build r9 for the channel, and our patched build r10 for the permittivity. Stacks and cells of the glass are tested by their structures, with limits of our own, and those that fail are left out of the means. A stack fails if no chain of bonds leads through its insulator, if it holds a molecule of N₂, or if it partly crystallised. A cell of the glass fails for either of the last two reasons, and also counts as partly crystallised if neighbouring cations' bond-order vectors q₆ overlap by over 0.5 on average. One with a bond between two anions is also run in r²SCAN on 2×2×2 k-points, and fails unless it has a gap of at least 0.5 eV there. Any that fail several tests are counted under only one. The method's own check against measurements was made without these tests. In 1 of the 5 cells of the glass that count, the conduction edge passes over a different number of empty levels in the snapshot than at rest, so its shift with the vibrations is partly a change of level. PET-MAD gives forces in two ways, as the gradient of its energy and by a quicker direct prediction, which needn't agree with it. The glass alone was quenched with the gradient. The stacks, and the glasses in the method's own check against measurements, were quenched with the direct forces. On average, the middles of the stacks' films are 93% as dense as the glass. The optical permittivity is from r²SCAN in VASP.", "check_against_measurements": {"summary": "This method failed its check, against internal photoemission from one group on 12 channels and photoemission from seven groups on silicon. Between channels, a change in the insulator's conduction edge over the channel's valence edge was 0.68 eV off (root mean square), where 0.5 was allowed and predicting no change gives 0.70. A change of insulator was 0.69 eV off for electrons, against 0.64, and 0.87 for holes, against 0.92. Without silica, both were about twice as far off as predicting no change. Against internal photoemission, the conduction edges of insulators other than silica lay 0.5 eV too low on silicon, on average, and 0.5 eV too high on germanium. Barriers for holes were 0.7 eV too high on average, and Al₂O₃'s and HfO₂'s on silicon 0.9 to 2.3 eV too high. Nine of the alloy channels weren't compared, SiGe among them. The channel's gap, which the barrier for electrons subtracts, is unchecked, as are the density, the permittivity and the bonds.", "properties": {}}, "caveats": ["The potential feels no long-range field, and it sets where the ions near the interface end up, and so the interface's dipole. Melting eight pairs again in r²SCAN moved their mean barriers by up to 0.7 eV, and the standard errors leave that out.", "A stack has a gap if r²SCAN gives it over 0.3 eV at its one k-point. The others are averaged in, and the mean is unsound if they are the majority.", "By our own rule, a cell is partly crystallised if its cations' strongest Bragg peak is over half a perfect crystal's. Glassy ones have 0.15 to 0.4 of it, and some lie between.", "The hybrid's gaps of these glasses can miss those of real films by about 2 eV either way. Silica's is 9.9 eV against a measured 8.9 (Afanas'ev and Stesmans, 2000)."], "against_photoemission": "In this design's mean, the insulator's conduction edge over the channel's valence edge is 0.51 eV below one group's measured value, and the barrier for holes is 0.66 eV above what follows from that group's gap of the insulator.", "percent_of_stacks_with_a_gap": 100.0, "channel_gap_ev": 1.117, "values": {"electron_barrier_ev": 1.471, "hole_barrier_ev": 3.213, "insulator_gap_ev": 5.801, "density_g_cm3": 3.718, "optical_permittivity": 4.258}, "standard_errors_of_sampling": {"electron_barrier_ev": 0.117, "hole_barrier_ev": 0.084, "insulator_gap_ev": 0.154, "density_g_cm3": 0.042, "optical_permittivity": 0.049}, "standard_deviation_between_stacks_ev": 0.148, "with_the_glass_edges_from": {"r2scan": {"electron_barrier_ev": 0.886, "hole_barrier_ev": 2.317}, "hse06": {"electron_barrier_ev": 1.382, "hole_barrier_ev": 2.984}, "dielectric_dependent_pbe0_at_rest": {"electron_barrier_ev": 1.706, "hole_barrier_ev": 3.307}}, "tests_of_the_structures": {"stacks": {"calculated": 10, "passed": 8, "partly_crystallised": 2}, "cells_of_the_glass": {"calculated": 6, "passed": 5, "partly_crystallised": 1}}, "definitions": "The barrier for holes is the channel's valence edge less the insulator's, and that for electrons is the insulator's conduction edge less the channel's. By our own rule, the glass's valence edge passes over one filled level for every 20 anions, which in oxides usually puts it 0.2 to 0.7 eV under the highest, and with nitrogen can put it further. Its conduction edge passes over up to as many empty levels that are spread over fewer than ten atoms.", "run_times": ["r²SCAN and HSE06 on the channel's crystal in our DFT code (8 atoms): 26 s on 16 vCPUs (Intel Xeon).", "melt and quench of the insulator on the channel with PET-MAD, 10 runs (219 atoms): 608 to 1,279 s each on 16 vCPUs (AMD EPYC, Intel Xeon).", "r²SCAN relaxation of the stack in our DFT code, 10 runs (219 atoms): 92 to 233 s each on 16 vCPUs (AMD EPYC, Intel Xeon).", "melt, quench and vibrations of the glass with PET-MAD, on its energy's gradient, 6 runs (105 atoms): 5,042 to 5,521 s each on 4 vCPUs (AMD EPYC).", "r²SCAN relaxation of the glass in our DFT code, 6 runs (105 atoms): 100 to 505 s each on 16 vCPUs (AMD EPYC, Intel Xeon).", "levels of the glass in our DFT code, once with HSE06 and twice with dielectric-dependent PBE0, 6 runs (105 atoms): 187 to 273 s each on 16 vCPUs (AMD EPYC)."]}